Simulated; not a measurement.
{"formula": "K2MoO3(SeO3)", "space_group": "P2_1/c", "property": "electric field gradients and quadrupole couplings", "method": {"name": "r²SCAN", "program": "dft", "known_error": "In our tests on 74 crystals, 83 quadrupole couplings of various elements lay typically 10% from the measured ones, and within 25% four times in five, though small ones can be far off."}, "notes": ["The gradients are for atoms at rest. Vzz is the tensor's principal value of largest size. A coupling is the size of eQVzz/h, for the isotope's tabulated quadrupole moment Q (Stone, IAEA, INDC(NDS)-0833, 2021). A site's number counts its element's sites in the structure's order.", "The remaining notes are on the crystal's structure and ground state.", "In a wide-gap oxide of Ti, V, Nb, Ta, Mo or W, the gap in r²SCAN is typically 0 to 15% below the measured edge of absorption, by our tests."], "caution": "Some of these results are doubtful; see the notes after them.", "values": {"sites": {"K1": {"Vzz_1e21_V_per_m2": 2.36, "asymmetry": 0.25, "Vzz_axis": "at 81° to its shortest bond (to O)", "isotope": "39K", "quadrupole_coupling_size_MHz": 3.44, "highest_NQR_line_MHz": 1.74}, "K2": {"Vzz_1e21_V_per_m2": 2.13, "asymmetry": 0.31, "Vzz_axis": "at 74° to its shortest bond (to O)", "isotope": "39K", "quadrupole_coupling_size_MHz": 3.1, "highest_NQR_line_MHz": 1.57}, "Mo": {"Vzz_1e21_V_per_m2": 9.64, "asymmetry": 0.52, "isotope": "95Mo", "quadrupole_coupling_size_MHz": 5.13, "highest_NQR_line_MHz": 1.47}, "Se": {"Vzz_1e21_V_per_m2": -36.3, "asymmetry": 0.27}, "O1": {"Vzz_1e21_V_per_m2": 13.3, "asymmetry": 0.29, "isotope": "17O", "quadrupole_coupling_size_MHz": 8.21, "highest_NQR_line_MHz": 2.42}, "O2": {"Vzz_1e21_V_per_m2": 12.2, "asymmetry": 0.56, "isotope": "17O", "quadrupole_coupling_size_MHz": 7.56, "highest_NQR_line_MHz": 2.15}, "O3": {"Vzz_1e21_V_per_m2": 1.43, "asymmetry": 0.94, "isotope": "17O", "quadrupole_coupling_size_MHz": 0.887, "highest_NQR_line_MHz": 0.237}, "O4": {"Vzz_1e21_V_per_m2": 2.68, "asymmetry": 0.19, "isotope": "17O", "quadrupole_coupling_size_MHz": 1.66, "highest_NQR_line_MHz": 0.493}, "O5": {"Vzz_1e21_V_per_m2": 12.2, "asymmetry": 0.5, "isotope": "17O", "quadrupole_coupling_size_MHz": 7.57, "highest_NQR_line_MHz": 2.17}, "O6": {"Vzz_1e21_V_per_m2": 2.1, "asymmetry": 0.55, "isotope": "17O", "quadrupole_coupling_size_MHz": 1.3, "highest_NQR_line_MHz": 0.371}}}, "structure": {"cell": {"a": 6.097, "b": 15.323, "c": 7.588, "beta": 112.36}, "sites": [["K", "4e", 0.1088, 0.0553, 0.3135], ["K", "4e", 0.3535, 0.699, 0.1092], ["Mo", "4e", 0.4639, 0.0627, 0.8151], ["Se", "4e", 0.1013, 0.1731, 0.8814], ["O", "4e", 0.0529, 0.2291, 0.281], ["O", "4e", 0.1044, 0.1048, 0.6982], ["O", "4e", 0.2883, 0.5192, 0.4924], ["O", "4e", 0.3716, 0.5226, 0.151], ["O", "4e", 0.4073, 0.1632, 0.9946], ["O", "4e", 0.4118, 0.6369, 0.7933]], "relaxed_in": "r²SCAN", "starting_structure": "a measured one from the Crystallography Open Database"}, "ground_state": {"method": "r²SCAN", "program": "dft", "energy_above_hull_meV_per_atom": 0, "magnetic_order": "none"}, "notes_on_the_results": {"notes": ["Where the asymmetry is near 1, Vzz's sign and axis say little."]}, "run_times": {"this_property": ["r²SCAN single point with electric field gradients (40 atoms, 72 k-points): 26 s on 16 vCPUs (AMD EPYC)."]}}